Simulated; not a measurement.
{"formula": "LaAgSb2", "space_group": "P4/nmm", "property": "the elastic constants, and the bulk, shear and Young's moduli", "method": {"name": "small strains, starting from the crystal as relaxed in LAK", "program": "VASP 6.6.1", "run_in": "LAK", "as_run": ["VASP strained the relaxed crystal, in LAK."], "in_general": "The cell is strained slightly along each independent direction, its atoms are relaxed, and the elastic constants are read from the stresses, in the ground state's own method and magnetic order. The moduli are Hill's means for a dense polycrystal at 0 K. They say how a perfect crystal gives at first, and nothing of when it yields or breaks. Our DFT code, VASP or ABINIT gives the forces and stresses, and our own scripts fit the constants to them. Outside our DFT code they also relax the atoms, and they correct VASP's stress for its cutoff."}, "notes": ["VASP strained the relaxed crystal, in LAK."], "caution": "Some of these results are doubtful; see the notes after them.", "structure": {"origin_choice": 2, "cell": {"a": 4.477, "c": 11.419}, "sites": [["La", "2c", 0.25, 0.25, 0.2657], ["Ag", "2a", 0.75, 0.25, 0], ["Sb", "2b", 0.75, 0.25, 0.5], ["Sb", "2c", 0.25, 0.25, 0.8299]], "relaxed_in": "LAK", "starting_structure": "a calculated one from the Materials Project"}, "values": {"bulk_modulus_in_GPa": null, "shear_modulus_in_GPa": null, "Young's_modulus_in_GPa": null}, "notes_on_the_results": {"notes": ["Stiffness: no reliable result. Two cells with opposite strains lie on average 2.07 meV per atom lower than they would if their stress were linear in the strain, so the stresses give no reliable elastic constants. That happens where a strain of that size tips the atoms towards another arrangement.", "A linear fit to the stresses all the same gives, in GPa, C₁₁ = 102, C₁₂ = 44.7, C₁₃ = 37.0, C₃₃ = 70.4, C₄₄ = 23.3, C₆₆ = 41.7 (atoms relaxed under strains of about 2%, x along a and y in the plane of a and b). Hill's mean of those gives a bulk modulus of 55.6 GPa and a shear modulus of 27.2 GPa. These numbers may be far off, and don't count as results."]}, "run_times": {"this_calculation": ["The learned potential PET-OMat, finite-difference Hessian to precondition DFT's relaxation, 5 runs (8 atoms): 9 to 13 s each on 4 vCPUs, summing to 50 s.", "VASP, LAK relaxation in a fixed cell for the elastic constants, 5 runs (8 atoms, 1,350 k-points): from 27 min (4 steps) to 5.0 h (10 steps) on 32 vCPUs (AMD EPYC), summing to 12 h.", "VASP, LAK single point for the elastic constants (8 atoms, 1,350 k-points): 24 min on 16 vCPUs (AMD EPYC).", "Together these used 381 vCPU-hours."]}}